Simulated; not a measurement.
{"formula": "Zr2IrGe2", "space_group": "P4/mbm", "property": "Bader charges", "method": {"name": "r²SCAN, with Bader's analysis of the density", "program": "our DFT code", "known_error": "In our tests on over 100 crystals, our DFT code's and VASP's mean charges of an element differed by 0.01 e in the median, and by about 0.3 e at most, in perchlorates, where our DFT code's match a calculation with all the electrons."}, "notes": ["A Bader charge is not an oxidation state: in a salt it's usually smaller, and in an alloy it also counts how the atoms share the space.", "Our own script averages the atoms' charges, and gives any maximum of the density on a bond between two like atoms of a non-metal or metalloid to those atoms.", "Electrons between the atoms, as in an electride, count as an atom's unless the density has a maximum there.", "The values leave out spin–orbit coupling."], "values": {"mean_charges_e": {"Zr": 1.44, "Ir": -1.44, "Ge": -0.72}, "mean_basin_volumes_Å3": {"Zr": 14.8, "Ir": 23.6, "Ge": 17.2}}, "structure": {"cell": {"a": 6.4, "c": 4.277}, "sites": [["Zr", "4g", 0.169, 0.669, 0], ["Ir", "2b", 0, 0, 0.5], ["Ge", "4h", 0.3625, 0.8625, 0.5]], "relaxed_in": "r²SCAN", "starting_structure": "a calculated one from the Alexandria database"}, "ground_state": {"method": "r²SCAN", "program": "our DFT code", "energy_above_hull_meV_per_atom": 42, "magnetic_order": "none"}, "run_times": {"this_property": ["Our DFT code, r²SCAN single point with Bader charges (10 atoms, 504 k-points): 44 s on 4 vCPUs (Intel Xeon)."]}}